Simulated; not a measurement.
{"formula": "MgNiTi2O6", "space_group": "R3", "property": "phonon spectrum", "method": {"name": "harmonic phonons by finite displacements in r²SCAN+U", "program": "The DFT code for the forces and phonopy 4.13 for the interpolation, with our own scripts for the force constants and sums", "known_error": "In our tests of r²SCAN on magnetic insulators, mostly with a U, the highest optical frequency at Γ, without any longitudinal shift, was typically 1% from the measured one and at worst 35% (17 crystals), and the entropy, which lacks the spins' part, up to 22% too low (4)."}, "notes": ["The force constants are from frozen waves at 4 distinct wavevectors, on a superlattice that is at least 10 Å across.", "The LO–TO splitting is from Born charges and ε∞ found by perturbation theory with PBEsol+U, on the crystal as relaxed in PBEsol+U, with a U of 6.2 eV on Ni, so the longitudinal modes and the highest frequency are less sure than the rest.", "The optical frequencies at Γ are without the shift of the longitudinal modes.", "The sums over the modes are given whether or not the crystal survives to each temperature, and leave out anharmonicity, thermal expansion and the spins' part.", "An instability between the calculated wavevectors could be missed, as could a weak one to a uniform strain.", "The Debye temperature is that of a Debye spectrum with the same mean frequency, and can lie far from the usual one, which rests on the sound waves.", "The dispersion's lines are in the reciprocal axes of the conventional cell, and run from Γ up to the wave that doubles the primitive cell. A point with * is interpolated, which is least sure for the lowest branches, and can make a real mode imaginary. At ζ = 0 the longitudinal modes have their shift for that direction.", "Wavevectors q are in the reciprocal axes of the conventional cell.", "The remaining notes are on the crystal's structure and ground state.", "In our tests on oxides of divalent Mn or Ni, the gap in r²SCAN with a U was mostly too narrow, by up to 1.8 eV.", "r²SCAN+U can choose the wrong magnetic order, or give one to a crystal that really has none."], "values": {"has_imaginary_modes": false, "highest_frequency_cm-1": 780, "optical_frequencies_at_gamma_cm-1": [212, 235, 235, 258, 286, 286, 292, 292, 318, 331, 331, 347, 347, 392, 404, 440, 440, 476, 476, 486, 505, 549, 549, 631, 631, 697, 710], "highest_longitudinal_frequency_at_gamma_cm-1": 780, "frequencies_at_zone_boundary_cm-1": {"q = (1/2, 0, 1/2)": [131, 147, 166, 176, 187, 211, 262, 285, 291, 294, 311, 322, 329, 332, 354, 364, 385, 406, 436, 440, 449, 475, 484, 527, 570, 592, 662, 684, 725, 774], "q = (0, 1/2, 1)": [136, 163, 170, 190, 205, 224, 244, 255, 268, 283, 302, 310, 335, 343, 367, 372, 389, 395, 419, 439, 457, 475, 512, 525, 603, 616, 630, 679, 724, 745], "q = (0, 0, 3/2)": [141, 141, 161, 161, 198, 218, 250, 274, 274, 309, 312, 312, 346, 346, 372, 378, 378, 405, 405, 416, 482, 482, 507, 586, 586, 599, 599, 613, 707, 776]}, "dispersion_cm-1": {"(ζ, 0, 0)": {"ζ = 0": [0, 0, 0, 212, 235, 235, 258, 286, 288, 292, 307, 318, 331, 346, 347, 386, 392, 404, 440, 469, 476, 486, 492, 505, 549, 631, 631, 697, 710, 780], "ζ = 3/4*": [112, 144, 178, 189, 200, 216, 246, 261, 284, 297, 307, 324, 334, 347, 353, 368, 384, 402, 429, 444, 461, 475, 508, 553, 577, 589, 639, 656, 712, 770], "ζ = 3/2": [136, 163, 170, 190, 205, 224, 244, 255, 268, 283, 302, 310, 335, 343, 367, 372, 389, 395, 419, 439, 457, 475, 512, 525, 603, 616, 630, 679, 724, 745]}, "(ζ, ζ, 0)": {"ζ = 0": [0, 0, 0, 212, 235, 235, 258, 286, 288, 292, 307, 318, 331, 346, 347, 386, 392, 404, 440, 469, 476, 486, 492, 505, 549, 631, 631, 697, 710, 780], "ζ = 1/3*": [139, 162, 169, 182, 194, 219, 238, 264, 288, 294, 312, 324, 336, 351, 357, 371, 385, 390, 419, 428, 457, 476, 493, 510, 583, 611, 658, 690, 736, 744], "ζ = 1/2": [136, 163, 170, 190, 205, 224, 244, 255, 268, 283, 302, 310, 335, 343, 367, 372, 389, 395, 419, 439, 457, 475, 512, 525, 603, 616, 630, 679, 724, 745]}, "(0, 0, ζ)": {"ζ = 0": [0, 0, 0, 212, 235, 235, 262, 286, 286, 292, 292, 331, 331, 347, 347, 382, 397, 408, 440, 440, 476, 476, 489, 549, 549, 605, 631, 631, 710, 762], "ζ = 3/4*": [81, 84, 139, 201, 211, 213, 247, 271, 288, 298, 311, 326, 343, 354, 361, 369, 380, 416, 421, 425, 480, 481, 499, 562, 563, 608, 616, 624, 708, 770], "ζ = 3/2": [141, 141, 161, 161, 198, 218, 250, 274, 274, 309, 312, 312, 346, 346, 372, 378, 378, 405, 405, 416, 482, 482, 507, 586, 586, 599, 599, 613, 707, 776]}}, "density_of_states": {"bin_width_cm-1": 40, "percent_of_modes": [0, 0, 2, 4, 8, 6, 7, 10, 11, 9, 7, 8, 5, 2, 4, 4, 3, 3, 3, 2]}, "mean_frequency_cm-1": 392, "mean_frequency_by_element_cm-1": {"Mg": 318, "Ni": 215, "Ti": 330, "O": 454}, "debye_temperature_of_the_mean_frequency_K": 752, "widest_gap_cm-1": 0, "zero_point_energy_meV_per_atom": 72.9, "vibrational_free_energy_meV_per_atom": {"50 K": 73, "100 K": 72, "200 K": 66, "298 K": 54, "600 K": -20, "1000 K": -172}, "vibrational_entropy_J_per_K_mol_atoms": {"50 K": 0.4, "100 K": 2.4, "200 K": 9.1, "298 K": 15.6, "600 K": 30.3, "1000 K": 42.3}, "isochoric_heat_capacity_J_per_K_mol_atoms": {"50 K": 1.2, "100 K": 5.6, "200 K": 13.9, "298 K": 18.4, "600 K": 22.9, "1000 K": 24.2}, "isochoric_specific_heat_at_298_K_J_per_g_K": 0.67, "mean_on_site_force_constant_N_per_m": {"Mg": 158, "Ni": 182, "Ti": 391, "O": 219}, "rms_displacement_along_one_axis_at_298_K_Å": {"Mg": 0.071, "Ni": 0.065, "Ti": 0.061, "O": 0.07}, "rms_displacement_along_one_axis_at_0_K_Å": {"Mg": 0.05, "Ni": 0.039, "Ti": 0.038, "O": 0.052}, "rms_displacement_by_axis_at_298_K_Å": {"Mg": {"c": 0.072, "perpendicular to c": 0.071}, "Ni": {"c": 0.065, "perpendicular to c": 0.064}, "Ti": {"c": 0.061, "perpendicular to c": 0.06}, "O": {"c": 0.072, "perpendicular to c": 0.068}}}, "structure": {"cell": {"a": 5.047, "c": 13.852}, "sites": [["Mg", "3a", 0, 0, 0], ["Ni", "3a", 0, 0, 0.2954], ["Ti", "3a", 0, 0, 0.5022], ["Ti", "3a", 0, 0, 0.7907], ["O", "9b", 0.0184, 0.6476, 0.0658], ["O", "9b", 0.0358, 0.3525, 0.559]], "relaxed_in": "r²SCAN+U (U = 2.4 eV on Ni and 1.4 eV on Ti)", "starting_structure": "a calculated one from the Materials Project"}, "ground_state": {"method": "r²SCAN+U", "program": "dft", "energy_above_hull_meV_per_atom": 0, "magnetic_order": "antiferromagnetic"}, "notes_on_the_results": {"notes": ["The zone's boundary is listed only where a wave doubles the cell. The softest mode there has 72% of its kinetic energy on Ti and 16% on O, and moves the atoms mostly perpendicular to c. Ti moves furthest.", "The spectrum has no gap wider than 6 cm⁻¹.", "The forces are those of its calculated antiferromagnetic order at 0 K."]}, "run_times": {"this_property": ["r²SCAN+U single point (20 atoms, 64 k-points, spin-polarised): 18 s on 4 vCPUs (AMD EPYC).", "r²SCAN+U single point, 92 runs (spin-polarised): from 10 s (20 atoms, 64 k-points) to 37 s (40 atoms, 32 k-points) on 16 vCPUs (AMD EPYC), summing to 37 min.", "PBEsol+U single point (20 atoms, 49 k-points, spin-polarised): 11 s on 4 vCPUs (AMD EPYC).", "PBEsol+U single point (20 atoms, 242 k-points, spin-polarised): 14 s on 16 vCPUs (AMD EPYC).", "PBEsol+U relaxation (20 atoms, 49 k-points, spin-polarised, 6 steps): 13 s on 16 vCPUs (AMD EPYC).", "PBEsol+U single point with band energies, 2 runs (20 atoms, 242 k-points, spin-polarised): 14 s (bands at 7 k-points) and 24 s (bands at 47 k-points) on 16 vCPUs (AMD EPYC).", "PBEsol+U DFPT permittivity and Born charges with their ground state (20 atoms, 49 k-points, further k-points of its own for the field's response, spin-polarised): 22 s on 16 vCPUs (AMD EPYC).", "phonopy, phonon spectrum and thermal properties from given force constants (10 atoms): 8 s on 4 vCPUs (AMD EPYC).", "phonopy, phonon density of states from given force constants (10 atoms): 4 s on 4 vCPUs (AMD EPYC).", "phonopy, phonon dispersion from given force constants (10 atoms): 2 s on 4 vCPUs (AMD EPYC).", "Together these used 10 vCPU-hours."]}}